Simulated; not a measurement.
{"formula": "La6Ir3In", "space_group": "P2_1/m", "property": "Mössbauer parameters", "of": {"nucleus": "193Ir"}, "method": {"name": "r²SCAN", "program": "dft", "known_error": "These runs use's own PAW data, which differ from the ground state's."}, "notes": ["Spin–orbit coupling is left out, which can move the gradients at and beside Ir and In. In our tests it moved some heavy elements' by next to nothing, and Bi's in Bi₂Se₃ by over half.", "Where the asymmetry is near 1, the signs and Vzz's axis say little."], "values": {"sites": {"Ir1": {"isomer_shift_mm_per_s": 3.51, "quadrupole_splitting_mm_per_s": -2.34, "Vzz_1e21_V_per_m2": -15.1, "asymmetry": 0.21, "Vzz_axis": "at 77° to its shortest bond (to La)"}, "Ir2": {"isomer_shift_mm_per_s": 3.79, "quadrupole_splitting_mm_per_s": -2.04, "Vzz_1e21_V_per_m2": -11.7, "asymmetry": 0.92, "Vzz_axis": "at 72° to its shortest bond (to La)"}, "Ir3": {"isomer_shift_mm_per_s": 3.2, "quadrupole_splitting_mm_per_s": -4.42, "Vzz_1e21_V_per_m2": -28.1, "asymmetry": 0.34, "Vzz_axis": "towards a neighbouring La"}}, "mean_isomer_shift_mm_per_s": 3.5}, "structure": {"cell": {"a": 12.146, "b": 4.246, "c": 12.6, "beta": 107.75}, "sites": [["La", "2e", 0.0296, 0.25, 0.3927], ["La", "2e", 0.1068, 0.25, 0.947], ["La", "2e", 0.3525, 0.25, 0.5326], ["La", "2e", 0.5782, 0.25, 0.9166], ["La", "2e", 0.7133, 0.25, 0.2348], ["La", "2e", 0.7947, 0.25, 0.7426], ["Ir", "2e", 0.0424, 0.25, 0.1635], ["Ir", "2e", 0.3413, 0.25, 0.9178], ["Ir", "2e", 0.8195, 0.25, 0.5059], ["In", "2e", 0.4485, 0.25, 0.3022]], "relaxed_in": "r²SCAN", "starting_structure": "a calculated one from the Alexandria database"}, "ground_state": {"method": "r²SCAN", "program": "dft", "energy_above_hull_meV_per_atom": 15, "magnetic_order": "none"}, "notes_on_the_results": {"notes": ["The parameters are for atoms at rest. Velocities are for the γ ray of 73 keV. The splitting has the sign of eQVzz, for the ground level's tabulated quadrupole moment Q of +751 mb (Stone, IAEA, INDC(NDS)-0833, 2021). A site's number counts its element's sites in the structure's order.", "By Löwdin's projections in the DFT code, Ir1's d orbitals hold 8.16 electrons, and dxy + dx²−y² − (dxz + dyz)/2 − dz² is −0.05, with z along the axis of Vzz; Ir2's d orbitals hold 8.13 electrons, and dxy + dx²−y² − (dxz + dyz)/2 − dz² is −0.01, with z along the axis of Vzz; Ir3's d orbitals hold 8.12 electrons, and dxy + dx²−y² − (dxz + dyz)/2 − dz² is −0.02, with z along the axis of Vzz. These counts move charge from anions to cations, so they compare only between sites with like neighbours, and to about 0.03 electron. A positive imbalance makes Vzz more positive, but uneven p orbitals, which aren't counted, often outweigh it.", "The isomer shift is against Ir metal, from the density at the nucleus by a straight line that is fitted to the measured shifts of 7 sites. So few sites make the known error itself unsure, and five of them are complex ions, which we calculated in salts of our own choice."]}, "run_times": {"this_property": ["r²SCAN single point with electric field gradients (20 atoms, 320 k-points): 75 s on 16 vCPUs (Intel Xeon).", "r²SCAN single point with electric field gradients on a coarser k-mesh as a check (20 atoms, 144 k-points): 6.8 min on 4 vCPUs (Intel Xeon).", "r²SCAN single point (20 atoms, 144 k-points): 43 s on 16 vCPUs (AMD EPYC).", "Together these used 59 vCPU-minutes."]}}